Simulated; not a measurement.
{"series": "Loss of X from NX2 as a radical, in the gas", "what_changes": "the ligand X", "about": "These values are gathered from the members' own records, and the series may have further members that aren't given here. A pair of members is compared in the methods that have both. The methods disagree on it if two put it in opposite orders, each by more than any stated margin, and it's otherwise too close to tell if one is within that margin. Signs are counted likewise. A percentage is null where the mean size is within the margin. Agreement between methods doesn't show that they're right.", "quantities": [{"quantity": "the reaction's enthalpy at 298 K, in kJ/mol", "methods_and_checks": ["Single points, in Gaussian bases, on PBE0-D3(BJ) structures, with shared vibrational and spin–orbit terms. CCSD(T) is in a triple-zeta basis, with MP2's correction to quadruple zeta. A member may never have been made. The check that follows covers only the members that are marked as within it. On 36 measured main-group bond enthalpies (nearly all to H, halogens or alkyls, and none of them to Ga or In), ωB97M-V is off by a mean of 10 kJ/mol (3.1%), and passes the marks that were set beforehand."], "members": [{"member": "NCl2 (X = Cl)", "ωB97M-V": 193.1, "PBE0-D3(BJ)": 196.3, "r²SCAN-D4": 195.7, "ωB97M(2)": 187.0, "CCSD(T)": 183.7}, {"member": "NBr2 (X = Br)", "ωB97M-V": 144.9, "PBE0-D3(BJ)": 157.7, "r²SCAN-D4": 159.5, "ωB97M(2)": 152.0, "CCSD(T)": 149.4}, {"member": "NI2 (X = I)", "ωB97M-V": 114.2, "PBE0-D3(BJ)": 128.0, "r²SCAN-D4": 125.5, "ωB97M(2)": 126.6, "CCSD(T)": 124.0}], "agreement": {"margin": 4.0, "all methods": {"on_each_member's_sign": {"agree": 3, "disagree": 0}, "on_each_pair's_order": {"agree": 3, "disagree": 0}}, "PBE0-D3(BJ) against ωB97M-V": {"on_each_member's_sign": {"agree": 3, "disagree": 0}, "on_each_pair's_order": {"agree": 3, "disagree": 0}, "mean_difference": 9.93, "mean_absolute_difference_as_percent_of_the_mean_size": 6.6, "mean_absolute_difference_in_changes_between_members_as_percent_of_their_mean_size": 13.4}, "r²SCAN-D4 against ωB97M-V": {"on_each_member's_sign": {"agree": 3, "disagree": 0}, "on_each_pair's_order": {"agree": 3, "disagree": 0}, "mean_difference": 9.5, "mean_absolute_difference_as_percent_of_the_mean_size": 6.3, "mean_absolute_difference_in_changes_between_members_as_percent_of_their_mean_size": 15.2}, "ωB97M(2) against ωB97M-V": {"on_each_member's_sign": {"agree": 3, "disagree": 0}, "on_each_pair's_order": {"agree": 3, "disagree": 0}, "mean_difference": 4.47, "mean_absolute_difference_as_percent_of_the_mean_size": 5.7, "mean_absolute_difference_in_changes_between_members_as_percent_of_their_mean_size": 23.4}, "CCSD(T) against ωB97M-V": {"on_each_member's_sign": {"agree": 3, "disagree": 0}, "on_each_pair's_order": {"agree": 3, "disagree": 0}, "mean_difference": 1.63, "mean_absolute_difference_as_percent_of_the_mean_size": 5.2, "mean_absolute_difference_in_changes_between_members_as_percent_of_their_mean_size": 24.3}}}, {"quantity": "the length of the bond that breaks, in Å", "methods_and_checks": ["Relaxed in PBE0-D3(BJ), in the DFT code. On 33 measured gas-phase bond lengths, PBE0-D3(BJ) is off by a mean of 0.009 Å (0.5%), and passes the marks that were set beforehand."], "members": [{"member": "NCl2 (X = Cl)", "PBE0-D3(BJ)": 1.685}, {"member": "NBr2 (X = Br)", "PBE0-D3(BJ)": 1.841}, {"member": "NI2 (X = I)", "PBE0-D3(BJ)": 2.02}]}]}